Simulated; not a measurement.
{"formula": "Cs2LiCo(CN)6", "space_group": "Fm-3m", "property": "band gap", "method": {"name": "HSE06, without phonons or spin–orbit coupling, but for the values that name the coupling", "program": "dft", "known_error": "In our tests on eight compounds of Cr, Fe, Co or Ni without moments, HSE06's gap was always wider than the measured one, by 0.5 to 2.3 eV, about as much as it lay above plain r²SCAN's."}, "notes": ["If this gap lies between the filled and the empty d levels of Co, HSE06 may overstate it, since in pyrite it sets such levels over 1 eV farther apart than GW does (Zhang and Jiang, 2021, Front. Chem. 9, 747972).", "The remaining notes are on the crystal's structure and ground state.", "r²SCAN puts the magnetic metals Cr, Fe and Co too low in energy beside many of their compounds, so this crystal's energy above the hull may be too high."], "values": {"band_gap_eV": 6.77, "gap_type": "indirect", "valence_top_at": "X", "conduction_bottom_at": "Γ", "least_direct_gap_eV": 6.84, "least_direct_gap_at": "X", "band_gap_with_spin_orbit_eV": 6.74}, "structure": {"cell": {"a": 10.463}, "sites": [["Cs", "8c", 0.25, 0.25, 0.25], ["Li", "4a", 0, 0, 0], ["Co", "4b", 0.5, 0.5, 0.5], ["C", "24e", 0.3213, 0, 0], ["N", "24e", 0.2103, 0, 0]], "relaxed_in": "r²SCAN", "starting_structure": "a calculated one from the Materials Project"}, "ground_state": {"method": "r²SCAN", "program": "dft", "energy_above_hull_meV_per_atom": 49, "band_gap_eV": 4.8, "magnetic_order": "none"}, "notes_on_the_results": {"notes": ["The gap with spin–orbit coupling is HSE06's, less the 0.03 eV that the coupling takes from the gap in r²SCAN on this structure."]}, "run_times": {"this_property": ["HSE06 single point with band energies (16 atoms, 16 k-points, bands at 3 k-points): 14 s on 16 vCPUs (AMD EPYC).", "r²SCAN+SOC single point with band energies (16 atoms, 3×3×3 k-mesh, with a search for the band edges over many further k-points): 8 s on 16 vCPUs (AMD EPYC).", "Together these used 5.9 vCPU-minutes.", "Of these, the runs added for a study of the band edges with spin–orbit coupling (methods run: r²SCAN+SOC) used 2.1 vCPU-minutes.", "A calculation may also rest on runs that weren't added for it."]}}